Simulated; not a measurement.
{"formula": "RbK3As2O5", "space_group": "Cm", "property": "effective masses", "method": {"name": "r²SCAN without spin–orbit coupling or phonons, as the bare bands' conductivity masses, averaged over each edge's carriers at 300 K", "program": "The DFT code and BoltzTraP2 26.3.1", "known_error": "We have no test on bands as narrow as its holes', whose masses depend strongly on the functional, and whose real carriers often hop as small polarons, while in our tests the electrons' masses of 12 semiconductors were 8% off HSE06's."}, "notes": ["A carrier's mass is the harmonic mean over directions.", "The distance to the next band is the least at one k-point, among the states within 0.1 eV of the edge.", "A density-of-states mass gives the effective density of states at 300 K, and can lie under the conductivity mass where a band isn't parabolic.", "Coordinates of k are in the reciprocal axes of the conventional cell.", "The remaining notes are on the crystal's structure and ground state.", "The gap in r²SCAN is typically 20 to 30% too narrow, by our tests."], "values": {"electron_mass_mₑ": 1.6, "electron_masses_by_direction_mₑ": {"at 9° from [101]": 0.84, "along b": 2.1, "at 23° from [10−1]": 4.9}, "electron_density_of_states_mass_mₑ": 1.9, "effective_density_of_conduction_states_at_300_K_per_cm3": 6.6e+19, "conduction_bottom_at": "Γ", "distance_to_the_next_conduction_band_eV": 0.4, "hole_mass_mₑ": 4.8, "hole_masses_by_direction_mₑ": {"at 16° from a": 2.9, "at 16° from the normal to the ab plane": 5.4, "along b": 9.7}, "hole_density_of_states_mass_mₑ": 4.2, "effective_density_of_valence_states_at_300_K_per_cm3": 2.2e+20, "valence_top_at": "zone-boundary point k = (1, 0, 0)", "distance_to_the_next_valence_band_eV": 0.5}, "structure": {"cell": {"a": 9.362, "b": 6.345, "c": 7.441, "beta": 99.36}, "sites": [["Rb", "2a", 0, 0, 0], ["K", "2a", 0.0037, 0, 0.5081], ["K", "2a", 0.3313, 0, 0.3548], ["K", "2a", 0.6614, 0, 0.6481], ["As", "2a", 0.3669, 0, 0.8371], ["As", "2a", 0.6591, 0, 0.1976], ["O", "2a", 0.5588, 0, 0.9627], ["O", "4b", 0.0869, 0.2868, 0.2973], ["O", "4b", 0.3825, 0.2124, 0.6959]], "relaxed_in": "r²SCAN", "starting_structure": "a calculated one from the Open Quantum Materials Database"}, "ground_state": {"method": "r²SCAN", "program": "dft", "energy_above_hull_meV_per_atom": 27, "magnetic_order": "none"}, "run_times": {"this_property": ["r²SCAN single point with band energies (11 atoms, 48 k-points, bands at 82 k-points): 47 s on 4 vCPUs (Intel Xeon).", "r²SCAN single point with band energies, 4 runs (11 atoms, 48 k-points): from 9 s (bands at 298 k-points) to 22 s (bands at 320 k-points) on 16 vCPUs, summing to 62 s.", "BoltzTraP2, band interpolation and Boltzmann transport (11 atoms, 3 bands, 606 irreducible k-points): 10 s on 4 vCPUs (AMD EPYC).", "Together these used 20 vCPU-minutes."]}}